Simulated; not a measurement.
{"formula": "Na2Sr3Cl8", "space_group": "C2/m", "property": "band gap", "method": {"name": "HSE06, without phonons or spin–orbit coupling, but for the values that name the coupling", "program": "dft"}, "values": {"band_gap_eV": 6.53, "gap_type": "direct", "valence_top_at": "Γ", "conduction_bottom_at": "Γ", "least_direct_gap_eV": 6.53, "band_gap_with_spin_orbit_eV": 6.52}, "structure": {"cell": {"a": 12.949, "b": 8.378, "c": 7.411, "beta": 97.66}, "sites": [["Na", "4i", 0.2949, 0, 0.9512], ["Sr", "2a", 0, 0, 0], ["Sr", "4h", 0, 0.2537, 0.5], ["Cl", "4i", 0.1181, 0, 0.3543], ["Cl", "4i", 0.3885, 0, 0.6517], ["Cl", "8j", 0.1305, 0.2292, 0.8509]], "relaxed_in": "r²SCAN+rVV10", "starting_structure": "a calculated one from the Alexandria database"}, "ground_state": {"method": "r²SCAN+rVV10", "program": "dft", "energy_above_hull_meV_per_atom": 105, "band_gap_eV": 5.78, "magnetic_order": "none"}, "notes_on_the_results": {"notes": ["The gap with spin–orbit coupling is HSE06's, less the 0.01 eV that the coupling takes from the gap in r²SCAN on this structure."], "on_the_method": {"known_error": "In our tests on 19 halides to which it gave over 6 eV, HSE06 was 2 eV narrower than the measured gap on average."}}, "run_times": {"this_property": ["HSE06 single point with band energies (13 atoms, 18 k-points, bands at 5 k-points): 21 s on 16 vCPUs (Intel Xeon).", "r²SCAN single point, 2 runs (13 atoms): 12 s (24 k-points) and 26 s (96 k-points) on 4 vCPUs (Intel Xeon).", "r²SCAN single point with band energies (13 atoms, 24 k-points, bands at 73 k-points): 11 s on 16 vCPUs (Intel Xeon).", "r²SCAN single point with band energies (13 atoms, 24 k-points, bands at 15 k-points): 17 s on 4 vCPUs (Intel Xeon).", "r²SCAN+SOC single point with band energies (13 atoms, 24 k-points, with a search for the band edges over many further k-points): 20 s on 16 vCPUs (Intel Xeon).", "Together these used 18 vCPU-minutes.", "Of these, the runs added for a study of the band edges with spin–orbit coupling (methods run: r²SCAN, r²SCAN+SOC) used 12 vCPU-minutes.", "A calculation may also rest on runs that weren't added for it."]}}